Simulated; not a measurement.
{"formula": "Lu2Ru2O7", "space_group": "Fd-3m", "property": "vacancy", "of": {"defect": "Ru vacancy", "ends_as": "Lu on Ru's site beside a vacancy of Lu", "charge": 0}, "method": {"name": "r²SCAN supercell, relaxed in a fixed cell", "program": "dft", "known_error": "In 25 pure metals the vacancy's energy was 0.3 eV from the measured one on average and up to 1.1 eV off, and five vacancies other than O's in compounds with a gap were 0.2 to 1.1 eV too low; no alloy or metallic compound was checked, and of magnetic compounds only two oxides, whose O vacancies were 0.3 and 0.9 eV too high."}, "notes": ["It is in an antiferromagnetic supercell of 88 atoms that repeats every 10.1 Å.", "In the compound the chemical potential of Ru is at most its element's, and wherever it is lower, the vacancy costs less by as much.", "This functional tends to spread holes that may really be localised, with a distortion and a deep level, and no starting structure was made to localise a single one.", "Only the neutral defect was calculated, though in a crystal with a gap a charged one may cost less.", "The remaining notes are on the crystal's structure and ground state.", "r²SCAN can choose the wrong magnetic order, or give one to a crystal that really has none."], "caution": "Some of these results are doubtful; see the notes after them.", "structure": {"origin_choice": 2, "cell": {"a": 10.051}, "sites": [["Lu", "16c", 0, 0, 0], ["Ru", "16d", 0.5, 0.5, 0.5], ["O", "8a", 0.125, 0.125, 0.125], ["O", "48f", 0.4111, 0.125, 0.125]], "relaxed_in": "r²SCAN", "starting_structure": "a calculated one from the Materials Project"}, "values": {"formation_energy_with_its_atom_put_in_its_element_eV": 3.46, "the_same_with_no_atom_moved_eV": 6.75, "element_as": "hcp Ru (space group P6_3/mmc)", "change_of_net_moment_muB": 2.0}, "ground_state": {"method": "r²SCAN", "program": "dft", "energy_above_hull_meV_per_atom": 0, "magnetic_order": "antiferromagnetic", "kind_of_order_is_decided_in_this_method": false}, "notes_on_the_results": {"notes": ["Relaxing moves the nearest atoms: 6 O by 0.08 to 0.20 Å outwards. One Lu atom moves into the empty site and leaves its own, so the defect is an antisite beside a vacancy of Lu. The distances that shorten by 0.4 Å or more, to under 3.6 Å, are 2 Lu–O from 5.21 to 2.15 Å, 2 Lu–O from 4.06 to 2.15 Å, 1 Lu–Lu from 7.11 to 3.52 Å, 2 Lu–Lu from 6.15 to 3.53 Å, 2 Lu–Ru from 6.14 to 3.56 Å and 2 Lu–Ru from 5.01 to 3.58 Å.", "The crystal's gap in r²SCAN is 0.12 eV, and the vacancy leaves 5.0 holes in the valence band or near it. Electrons or holes crowd the band of so small a cell, and an estimate of that, 0.37 eV, has been taken off the energy. Even so, the vacancy's energy can lie 0.5 eV from a lone one's.", "A learned potential (PET-OMat) gave DFT its first guess, and found no other low minimum by pushing the atoms around this vacancy. Six further starting structures for DFT had a new bond or two between the vacancy's anions. Those gave no clearly lower form. The potential also relaxed nearby atoms of other elements into the empty site. Only its lowest result was a further starting structure for DFT, with one Lu moved in from 3.5 Å away. That led to the lowest form. No run began with a new bond between the anions around the site that the Lu left, which might lower the form with the moved Lu. A form with the site still empty could persist behind a barrier, which wasn't calculated. Such a search can miss a still lower form. Also relaxed: the same site from its first guess, 1.05 eV higher (its largest move is O's 0.16 Å); the same site from a starting structure with bonded anions, 3.61 eV higher (its largest move is O's 0.54 Å and its shortest new contact is O–O at 1.52 Å); the same site from a starting structure with bonded anions, 3.65 eV higher (its largest move is O's 0.55 Å and its shortest new contact is O–O at 1.52 Å); the same site from a starting structure with bonded anions, 6.05 eV higher; the same site from a starting structure with bonded anions, 6.37 eV higher. Part of that comparison is only on the relaxation's coarser k-points.", "The remaining notes are on the crystal's structure and ground state.", "The magnetic order is undecided, since the states that were compared may fill their orbitals differently.", "In its magnetic order, a distortion shifts atoms by up to 0.02 Å, which is averaged out in the structure that is given.", "Without a U, the gap in r²SCAN of a compound with moments on an open d shell can be several times too narrow.", "The ground state leaves out spin–orbit coupling, which is strong on Ru, and can change or remove the moments, and with them the order and any gap."]}, "run_times": {"this_property": ["The learned potential PET-OMat, relaxations of a supercell with a vacancy (87 atoms, 1 defect position): 1.8 min on 16 vCPUs (AMD EPYC).", "r²SCAN relaxation in a fixed cell, 9 runs (16 k-points, spin-polarised): from 5.6 min (87 atoms, 10 steps) to 17 min (87 atoms, 19 steps) on 16 vCPUs, summing to 87 min.", "r²SCAN single point, 10 runs (spin-polarised): from 17 s (44 atoms, 32 k-points) to 14 min (87 atoms, 36 k-points) on 16 vCPUs, summing to 37 min.", "r²SCAN single point, 2 runs (87 atoms, 16 k-points, spin-polarised): 10 to 19 min each on 4 vCPUs (Intel Xeon).", "Together these used 35 vCPU-hours.", "Its runs, timed or not, include those on the perfect crystal, but not any shared ones behind its element's energy.", "Besides those, the learned potential PET-OMat, relaxations with an atom of another element moved into the empty site: 19 min on 16 vCPUs (AMD EPYC), for 64 vacancies at once."]}}